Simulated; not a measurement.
{"formula": "BaTiO3", "space_group": "P4mm", "property": "relaxed structure and ground state", "method": {"name": "r²SCANh", "program": "dft", "in_general": "The crystal is relaxed with density functional theory in a plane-wave PAW code, using r²SCANh, a hybrid of r²SCAN with a tenth of exact exchange, with spin. DFT starts from a learned potential's guess (PET-MAD or PET-OMat) where that lies near the starting structure, and from the starting structure too where the guess goes far. A few collinear magnetic orders are tried wherever a moment survives, and the relaxation keeps the starting symmetry unless such an order lowers it. All this is at 0 K, for perfectly ordered crystals, without zero-point energy, spin–orbit coupling, a Hubbard U or long-range dispersion forces. Here r²SCAN relaxes each crystal first and searches its magnetic orders. r²SCANh then relaxes it again on a coarser k-mesh, and its energy is corrected to the usual mesh by the change that r²SCAN shows between the two. That leaves an error of about 2 meV per atom in an insulator, and up to 20 in a metal. Where both functionals give a crystal no moments and a gap of over 0.15 eV, and r²SCAN shows that the coarser mesh displaces its structure, that is corrected in the same way."}, "values": {"volume_Å3_per_atom": 12.9, "density_g_per_cm3": 6.0, "band_gap_eV": 3.08, "least_direct_gap_eV": 3.57, "magnetic_order": "none"}, "structure": {"cell": {"a": 3.959, "c": 4.115}, "sites": [["Ba", "1a", 0, 0, 0], ["Ti", "1b", 0.5, 0.5, 0.4812], ["O", "1b", 0.5, 0.5, 0.0416], ["O", "2c", 0.5, 0, 0.5229]], "relaxed_in": "r²SCANh", "starting_structure": "a measured one from the Crystallography Open Database", "before_relaxation": {"space_group": "P4mm", "cell": {"a": 3.99, "c": 4.023}, "sites": [["Ba", "1a", 0, 0, 0], ["Ti", "1b", 0.5, 0.5, 0.478], ["O", "1b", 0.5, 0.5, 0.021], ["O", "2c", 0.5, 0, 0.512]]}}, "measured": ["Measured at 298 K: a = 3.990 Å and c = 4.023 Å (Aimi et al., Journal of the Ceramic Society of Japan, 2020; COD 1559964). The relaxed volume is 0.7% larger. In the measured cell, the relaxed fractional coordinates put every atom within 0.05 Å of its measured place."], "notes_on_the_results": {"notes": ["Relaxed BaTiO₃: space group P4mm, 5 atoms in the primitive cell, 12.90 Å³ per atom, 6.00 g/cm³", "Neighbours: Ba has 12 O (4 at 2.79, 4 at 2.80 and 4 at 2.92 Å) [BaO₁₂ cuboctahedron]. Ti has 6 O (1 at 1.81, 4 at 1.99 and 1 at 2.31 Å) [TiO₆ octahedron, uneven bonds, angles 85 to 95°]. O1 has 2 Ti at 1.81 and 2.31 Å (180° apart) and 4 Ba at 2.80 Å. O2 has 2 Ti at 1.99 Å (170° apart) and 4 Ba (2 at 2.79 and 2 at 2.92 Å). The shortest Ba–Ti distance is 3.43 Å, Ba–Ba 3.96 Å and Ti–Ti 3.96 Å.", "Formation energy: −3.431 eV per atom, from bcc Ba (space group Im-3m), hcp Ti (space group P6_3/mmc) and O₂ molecules.", "Magnetism: no moments.", "r²SCAN had relaxed the crystal to 12.98 Å³ per atom.", "Band gap (r²SCANh): 3.08 eV, indirect, from A to Γ. The least direct gap is 3.57 eV, at Γ. On this structure r²SCAN's gap is 2.25 eV, and its least direct gap is 2.75 eV."]}, "run_times": {"this_calculation": ["r²SCAN single point, 4 runs (5 atoms): from 4 s (5×5×5 k-mesh) to 8 s (588 k-points) on 4 vCPUs, summing to 24 s.", "r²SCAN relaxation (5 atoms, 128 k-points, 6 steps): 14 s on 4 vCPUs (Intel Xeon).", "r²SCANh relaxation (5 atoms, 5×5×5 k-mesh, 5 steps): 10 s on 16 vCPUs (AMD EPYC).", "r²SCAN single point with band energies, 2 runs (5 atoms, 128 k-points): 4 s (bands at 6 k-points) and 6 s (bands at 91 k-points) on 4 vCPUs (AMD EPYC).", "r²SCANh single point (5 atoms, 128 k-points): 5 s on 16 vCPUs (AMD EPYC).", "Together these used 7.2 vCPU-minutes."]}}